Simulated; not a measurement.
{"material": "amorphous Hf₀.₇Si₀.₃O₂ on InGaSb₂", "family": "amorphous insulators on silicon, germanium and other cubic channels", "design": {"channel": "InGaSb2", "host": "Hf", "guest": "Si", "share": 0.3, "nitrogen": 0}, "what": "one cell of amorphous Hf₀.₇Si₀.₃O₂", "formula": "Hf24O68Si10", "method": "Quenched from the melt with the learned potential PET-MAD, which also gave the vibrations, and relaxed with its cell in r²SCAN (our DFT code). The gap with vibrations is from one snapshot, so its difference from the gap at rest is noisy. A gap is at Γ. It passes over one filled level for every 20 anions, and up to as many empty ones that are spread over fewer than ten atoms. The optical permittivity is from r²SCAN in VASP.", "check_against_measurements": {"summary": "This method failed its check, against internal photoemission from one group on 12 channels and photoemission from seven groups on silicon. Between channels, a change in the insulator's conduction edge over the channel's valence edge was 0.68 eV off (root mean square), where 0.5 was allowed and predicting no change gives 0.70. A change of insulator was 0.69 eV off for electrons, against 0.64, and 0.87 for holes, against 0.92. Without silica, both were about twice as far off as predicting no change. Against internal photoemission, the conduction edges of insulators other than silica lay 0.5 eV too low on silicon, on average, and 0.5 eV too high on germanium. Barriers for holes were 0.7 eV too high on average, and Al₂O₃'s and HfO₂'s on silicon 0.9 to 2.3 eV too high. Nine of the alloy channels weren't compared, SiGe among them. The channel's gap, which the barrier for electrons subtracts, is unchecked, as are the density, the permittivity and the bonds.", "properties": {}}, "caveats": ["By our own rule, a cell is partly crystallised if its cations' strongest Bragg peak is over half a perfect crystal's. Glassy ones have 0.15 to 0.4 of it, and some lie between.", "The hybrid's gaps of these glasses can miss those of real films by about 2 eV either way. Silica's is 9.9 eV against a measured 8.9 (Afanas'ev and Stesmans, 2000)."], "quench_ps": 14.1, "partly_crystallised": false, "density_g_cm3": 6.469, "optical_permittivity_zz": 3.303, "gap_ev": {"r2scan": 4.989, "hse06": 6.072, "dielectric_dependent_pbe0": 7.329, "dielectric_dependent_pbe0_with_vibrations": 7.135}, "cations": {"Hf": {"anions_around": 5.875, "median_bond_angstrom": 2.081}, "Si": {"anions_around": 4.0, "median_bond_angstrom": 1.624}}, "largest_force_left_ev_angstrom": 0.035, "structure_from_learned_potential": {"lattice_angstrom": [[11.314, 0.0, 0.0], [0.0, 11.314, 0.0], [0.0, 0.0, 11.314]], "sites_fractional": [["Hf", 0.8775, 0.3926, 0.2653], ["O", 0.9014, 0.1257, 0.0391], ["Hf", 0.9685, 0.7157, 0.5842], ["O", 0.3971, 0.7454, 0.2525], ["Si", 0.1, 0.929, 0.6713], ["O", 0.7675, 0.2515, 0.8947], ["O", 0.3257, 0.8891, 0.063], ["Hf", 0.8451, 0.9795, 0.5011], ["O", 0.5254, 0.84, 0.8623], ["O", 0.4348, 0.3137, 0.1497], ["O", 0.5598, 0.9021, 0.2268], ["Hf", 0.3821, 0.9301, 0.2269], ["O", 0.0962, 0.0246, 0.076], ["O", 0.1105, 0.9814, 0.8021], ["O", 0.3405, 0.5587, 0.5386], ["Hf", 0.0321, 0.0898, 0.9181], ["Si", 0.4734, 0.1919, 0.0815], ["Hf", 0.5657, 0.7029, 0.2343], ["Hf", 0.3734, 0.7526, 0.9491], ["Hf", 0.3996, 0.4083, 0.6099], ["O", 0.8632, 0.7978, 0.4584], ["O", 0.388, 0.2801, 0.4998], ["O", 0.4312, 0.0522, 0.6618], ["O", 0.4776, 0.3369, 0.7504], ["O", 0.1378, 0.7887, 0.6648], ["O", 0.4398, 0.2093, 0.9436], ["O", 0.5252, 0.5205, 0.2174], ["O", 0.709, 0.4742, 0.3599], ["O", 0.8818, 0.0652, 0.8228], ["Hf", 0.9227, 0.7438, 0.2948], ["O", 0.1758, 0.7696, 0.9472], ["Si", 0.8593, 0.6538, 0.8776], ["Si", 0.6975, 0.9266, 0.2663], ["Hf", 0.4012, 0.2215, 0.3356], ["O", 0.5592, 0.5135, 0.5904], ["O", 0.2132, 0.877, 0.2696], ["O", 0.3272, 0.7868, 0.4698], ["Hf", 0.1889, 0.3885, 0.8966], ["Hf", 0.7666, 0.1551, 0.7373], ["O", 0.4014, 0.1031, 0.1699], ["Hf", 0.727, 0.477, 0.5386], ["O", 0.9291, 0.6681, 0.0025], ["O", 0.3538, 0.6221, 0.0546], ["Hf", 0.0277, 0.5475, 0.0926], ["O", 0.0165, 0.3389, 0.6427], ["O", 0.1882, 0.9942, 0.58], ["O", 0.2667, 0.5267, 0.2947], ["O", 0.8156, 0.5173, 0.8663], ["Si", 0.9007, 0.2941, 0.5712], ["Hf", 0.3515, 0.9556, 0.5393], ["O", 0.2497, 0.3002, 0.2963], ["O", 0.7759, 0.3302, 0.6443], ["O", 0.083, 0.5697, 0.6407], ["O", 0.9649, 0.9072, 0.6233], ["O", 0.6999, 0.9728, 0.3993], ["Si", 0.1772, 0.4159, 0.3373], ["O", 0.7124, 0.3822, 0.1645], ["O", 0.1585, 0.413, 0.4786], ["O", 0.6104, 0.1617, 0.0895], ["Hf", 0.1452, 0.6724, 0.8008], ["Hf", 0.7352, 0.0828, 0.9988], ["O", 0.7054, 0.9117, 0.9967], ["O", 0.5571, 0.306, 0.3362], ["O", 0.8325, 0.5991, 0.58], ["O", 0.0654, 0.7025, 0.4211], ["O", 0.7416, 0.787, 0.2489], ["O", 0.7729, 0.0185, 0.1859], ["O", 0.0552, 0.4393, 0.2703], ["Hf", 0.3474, 0.471, 0.1292], ["O", 0.2303, 0.4033, 0.7055], ["Hf", 0.1375, 0.8515, 0.1035], ["Hf", 0.759, 0.3985, 0.9795], ["O", 0.3593, 0.4175, 0.9373], ["Hf", 0.467, 0.6782, 0.5397], ["O", 0.9736, 0.8694, 0.1826], ["Hf", 0.2273, 0.7068, 0.3405], ["O", 0.9213, 0.2279, 0.2579], ["O", 0.1816, 0.4345, 0.0748], ["O", 0.0882, 0.529, 0.8955], ["Si", 0.6143, 0.4155, 0.2653], ["O", 0.1093, 0.2395, 0.8933], ["O", 0.635, 0.081, 0.8393], ["Si", 0.4746, 0.3417, 0.8908], ["O", 0.7071, 0.0129, 0.6362], ["O", 0.116, 0.6849, 0.1855], ["O", 0.3845, 0.0409, 0.3867], ["O", 0.7339, 0.7268, 0.8689], ["O", 0.8861, 0.1524, 0.579], ["O", 0.5838, 0.4063, 0.9528], ["O", 0.4885, 0.8366, 0.6172], ["Hf", 0.9487, 0.0631, 0.2054], ["O", 0.881, 0.3725, 0.4546], ["O", 0.9157, 0.4115, 0.077], ["Hf", 0.5609, 0.9636, 0.7252], ["O", 0.9528, 0.0156, 0.3746], ["O", 0.3215, 0.6699, 0.8019], ["O", 0.5726, 0.6847, 0.4077], ["Si", 0.6394, 0.7987, 0.9476], ["O", 0.5636, 0.7239, 0.0442], ["O", 0.9489, 0.7033, 0.7749], ["Si", 0.1197, 0.4355, 0.6138], ["O", 0.8971, 0.5853, 0.2311]]}, "structure_after_r2scan": {"lattice_angstrom": [[11.249, -0.144, 0.133], [-0.144, 11.396, -0.044], [0.133, -0.044, 11.322]], "sites_fractional": [["Hf", 0.8761, 0.3916, 0.2655], ["O", 0.9047, 0.1265, 0.041], ["Hf", 0.9695, 0.7162, 0.5839], ["O", 0.395, 0.7476, 0.2484], ["Si", 0.1027, 0.9295, 0.6719], ["O", 0.7739, 0.2494, 0.8963], ["O", 0.3302, 0.8867, 0.0622], ["Hf", 0.8475, 0.9772, 0.5028], ["O", 0.5288, 0.8362, 0.8617], ["O", 0.4374, 0.3135, 0.1474], ["O", 0.5614, 0.9026, 0.2285], ["Hf", 0.3846, 0.9327, 0.2255], ["O", 0.0987, 0.025, 0.074], ["O", 0.111, 0.9811, 0.8031], ["O", 0.3371, 0.5557, 0.5433], ["Hf", 0.0342, 0.0903, 0.9189], ["Si", 0.476, 0.1923, 0.08], ["Hf", 0.5628, 0.703, 0.2333], ["Hf", 0.3753, 0.7479, 0.9509], ["Hf", 0.3967, 0.4077, 0.6097], ["O", 0.8632, 0.7977, 0.4607], ["O", 0.3788, 0.2817, 0.4973], ["O", 0.4365, 0.0524, 0.6602], ["O", 0.4718, 0.3356, 0.7482], ["O", 0.1405, 0.7914, 0.6654], ["O", 0.4429, 0.2057, 0.9424], ["O", 0.5245, 0.5207, 0.2196], ["O", 0.7066, 0.4741, 0.3633], ["O", 0.8814, 0.0638, 0.8274], ["Hf", 0.9218, 0.7426, 0.2959], ["O", 0.1782, 0.7685, 0.9472], ["Si", 0.8604, 0.6523, 0.8788], ["Si", 0.6989, 0.9246, 0.2684], ["Hf", 0.396, 0.2227, 0.3345], ["O", 0.5571, 0.5143, 0.5894], ["O", 0.2138, 0.8798, 0.2685], ["O", 0.3271, 0.7857, 0.4686], ["Hf", 0.1872, 0.3916, 0.8962], ["Hf", 0.7698, 0.1522, 0.7404], ["O", 0.3992, 0.1031, 0.1666], ["Hf", 0.7252, 0.4733, 0.5415], ["O", 0.9284, 0.6688, 0.0034], ["O", 0.3562, 0.616, 0.0536], ["Hf", 0.0276, 0.5505, 0.0905], ["O", 0.0089, 0.3461, 0.6445], ["O", 0.1937, 0.9959, 0.581], ["O", 0.2644, 0.5314, 0.2943], ["O", 0.8177, 0.5155, 0.868], ["Si", 0.8965, 0.2948, 0.5716], ["Hf", 0.3564, 0.9553, 0.5382], ["O", 0.2497, 0.308, 0.2907], ["O", 0.7701, 0.3268, 0.646], ["O", 0.0851, 0.5734, 0.6388], ["O", 0.9682, 0.9073, 0.6226], ["O", 0.7031, 0.9691, 0.402], ["Si", 0.1747, 0.4195, 0.337], ["O", 0.7103, 0.3851, 0.1646], ["O", 0.154, 0.4123, 0.4779], ["O", 0.6129, 0.1618, 0.0891], ["Hf", 0.1476, 0.6739, 0.7987], ["Hf", 0.7387, 0.0806, 0.999], ["O", 0.7096, 0.9099, 0.994], ["O", 0.5525, 0.3075, 0.3359], ["O", 0.8334, 0.596, 0.5786], ["O", 0.0637, 0.7034, 0.4201], ["O", 0.741, 0.7864, 0.2498], ["O", 0.7745, 0.0169, 0.1865], ["O", 0.0528, 0.4413, 0.2722], ["Hf", 0.3459, 0.4664, 0.1292], ["O", 0.2256, 0.4063, 0.7052], ["Hf", 0.1392, 0.8547, 0.1029], ["Hf", 0.7607, 0.3957, 0.9803], ["O", 0.3587, 0.4102, 0.9391], ["Hf", 0.4623, 0.6782, 0.5428], ["O", 0.9749, 0.8712, 0.1876], ["Hf", 0.227, 0.7104, 0.3367], ["O", 0.9194, 0.2294, 0.2545], ["O", 0.1787, 0.4375, 0.0737], ["O", 0.089, 0.5316, 0.8953], ["Si", 0.6123, 0.4182, 0.267], ["O", 0.1086, 0.2416, 0.8917], ["O", 0.6352, 0.0792, 0.8423], ["Si", 0.4745, 0.3377, 0.8886], ["O", 0.7102, 0.0085, 0.6388], ["O", 0.1146, 0.6886, 0.1843], ["O", 0.3862, 0.0419, 0.3853], ["O", 0.7351, 0.722, 0.8689], ["O", 0.8876, 0.1535, 0.5809], ["O", 0.5861, 0.4024, 0.9474], ["O", 0.4858, 0.8373, 0.6183], ["Hf", 0.9503, 0.0647, 0.2058], ["O", 0.8755, 0.3689, 0.4544], ["O", 0.9167, 0.4123, 0.077], ["Hf", 0.5601, 0.963, 0.7263], ["O", 0.9545, 0.0225, 0.3757], ["O", 0.3248, 0.6683, 0.8005], ["O", 0.5642, 0.6863, 0.4059], ["Si", 0.6415, 0.797, 0.9457], ["O", 0.5636, 0.7239, 0.044], ["O", 0.951, 0.703, 0.7754], ["Si", 0.1175, 0.4392, 0.6138], ["O", 0.8964, 0.5845, 0.2325]]}, "run_times": ["r²SCAN and HSE06 on the channel's crystal in our DFT code (8 atoms): 296 s on 16 vCPUs (Intel Xeon).", "melt, quench and vibrations of the glass with PET-MAD, 6 runs (102 atoms): 1,969 to 2,621 s each on 4 vCPUs (AMD EPYC).", "r²SCAN relaxation of the glass in our DFT code, 6 runs (102 atoms): 174 to 953 s each on 16 vCPUs (AMD EPYC, Intel Xeon).", "levels of the glass in our DFT code, once with HSE06 and twice with dielectric-dependent PBE0, 6 runs (102 atoms): 341 to 704 s each on 16 vCPUs (AMD EPYC, Intel Xeon).", "melt and quench of the insulator on the channel with PET-MAD, 10 runs (271 atoms): 884 to 1,641 s each on 16 vCPUs (AMD EPYC, Intel Xeon).", "r²SCAN relaxation of the stack in our DFT code, 10 runs (271 atoms): 520 to 1,598 s each on 16 vCPUs (AMD EPYC, Intel Xeon)."]}